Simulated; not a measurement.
{"material": "amorphous SiO₂/largely crystalline HfO₂ with an oxide layer of 50% Mo and 50% Ta", "family": "dipole layers between amorphous silica and largely crystalline hafnia", "design": {"dopant": "Mo", "codopant": "Ta", "share": 50}, "added_cations_1e14_per_cm2": {"Mo": 3.63, "Ta": 3.63}, "method": "Learned potentials made this structure. NEP89 quenched the two films, and PET-MAD relaxed them, and then, with every mass set to 25 u, melted the middle of the stack at 5000 K, held it at 3200 K for 4.5 ps, cooled it to 1400 K in 9 ps and then to 100 K, and relaxed it. r²SCAN at 500 eV (PAW, Γ point, dipole correction) then relaxed it for up to 12 steps, towards 0.12 eV/Å. Atoms tagged 0 stayed where the potentials put them, and those tagged 2 moved as one body. The undoped stacks' and crystalline oxides' values were calculated beforehand in the DFT code, with the same PAW files. A threshold shift is the vacuum step of a blank, which is the same stack with a layer of HfO₂, less this stack's.", "check_against_measurements": "This method missed its check: for six elements, differences between mean shifts were 0.32 V off, where 0.25 was allowed and predicting no change gives 0.44. That supports a large change's direction, and not its size. The other quantities are unchecked. No measured shift was compared for Mo.", "limits": "There is no silicon channel, gate metal or fixed charge, and the layer was put at the interface by hand. The potentials have no explicit long-range electrostatics. PET-MAD's energies favour large dipoles more than r²SCAN's do, so it probably exaggerates differences between layers. The slab's free faces can set its gap. The melt's height is fixed by an assumed volume for each oxide, which the added thickness mostly repeats.", "note": "This is one small glass. Its step scatters from glass to glass by 0.6 to 1.2 V, depending on the layer, so only the mean of many is a prediction. A state's shares are as the DFT code divides it among the atoms, and another division would give other shares.", "zero_of_the_shifts": "The blank only adds HfO₂ to HfO₂, which should shift nothing, yet its vacuum step lies 0.26 ± 0.05 V from that of the stack with no layer, for an unknown cause. So the zero of these shifts is unsure by about that much, and those from the blank were mostly more negative than the measured ones.", "threshold_shift_of_all_cells_V": {"mean": -0.344, "standard_error": 0.074, "cells": 125, "mean_from_the_stack_with_no_layer": -0.078}, "r2SCAN": {"vacuum_step_hafnia_less_silica_eV": -1.895, "slab_gap_eV": 2.563, "highest_filled_state_shares": {"O": 0.96, "Si": 0.03, "Hf": 0.01, "Mo": 0.0, "Ta": 0.01}, "lowest_empty_state_shares": {"O": 0.38, "Si": 0.01, "Hf": 0.04, "Mo": 0.56, "Ta": 0.0}, "threshold_shift_V": -0.001, "largest_force_left_eV_per_angstrom": 0.089, "dopants": {"Mo": {"effective_coordination_number": 4.55, "oxygen_bond_angstrom": 1.821, "share_of_its_oxygens_on_Si": 0.4, "share_of_its_oxygens_on_Hf": 0.35}, "Ta": {"effective_coordination_number": 4.89, "oxygen_bond_angstrom": 1.928, "share_of_its_oxygens_on_Si": 0.44, "share_of_its_oxygens_on_Hf": 0.5}}, "Si_O_Si_bridges": 38, "oxygens_on_one_Si": 20, "O_O_bonds": 0}, "structure_from_the_learned_potentials": {"cell_angstrom": [10.5, 10.5, 30.0], "elements": "O O O O Si Si O Si Si Si Si O O Si O O O O Si O O O Si O O O Si Si O Si Si Si Si O O O O Si O O O Si O Si O O O O Si O O O O O O Si Si O Si O O O O O Si O O O O Si O O Hf O O O O O O O O O O O O O O Hf O Hf O Hf O O Hf O O O O O Hf Hf O Hf O O O O O Hf O Hf Hf Hf O Hf O Hf O Hf O O O O O O Hf Hf Hf O Hf O O O Hf Hf Hf O O O O Hf Hf O O O Mo Mo Ta Mo O O O Mo O O O O O O O Ta O O O O Ta O O O O O O Ta", "tags": "111001101011111101001001001001000101011101111011100000110100111010100101112111121122211222112212121121212222222112221212121211122212112121121112111111111111111111111111111111", "positions_angstrom": [[1.47, 2.846, 9.812], [2.148, 7.098, 12.674], [0.588, 0.628, 19.105], [1.158, 9.436, 7.132], [10.282, 9.322, 7.938], [0.673, 7.687, 13.039], [2.331, 2.009, 12.18], [3.871, 9.848, 6.446], [8.967, 0.31, 15.357], [7.702, 5.45, 6.398], [3.769, 0.237, 9.338], [3.066, 10.313, 15.053], [1.507, 5.267, 10.968], [8.761, 6.473, 16.563], [5.612, 7.959, 11.18], [8.331, 4.423, 12.359], [6.388, 6.367, 6.199], [7.885, 9.853, 16.062], [8.786, 3.986, 8.791], [4.925, 8.612, 6.276], [10.192, 4.621, 9.196], [4.45, 1.598, 8.768], [5.206, 7.167, 6.959], [8.595, 9.813, 11.311], [5.641, 7.363, 8.524], [8.546, 9.056, 5.358], [3.94, 8.959, 14.671], [4.771, 2.083, 7.255], [7.656, 3.997, 5.663], [1.221, 4.418, 9.636], [1.164, 9.407, 5.52], [3.706, 4.853, 7.855], [9.131, 0.048, 5.761], [4.826, 4.97, 9.033], [3.899, 6.18, 6.919], [7.859, 3.432, 10.017], [9.299, 10.493, 7.391], [7.494, 3.301, 11.599], [6.365, 10.152, 12.583], [4.087, 5.862, 11.354], [9.624, 7.906, 7.478], [10.183, 9.841, 11.002], [4.087, 9.03, 13.045], [7.857, 0.244, 12.408], [4.661, 10.184, 10.564], [0.422, 7.996, 5.112], [2.33, 0.459, 9.985], [0.475, 8.995, 12.119], [5.153, 9.358, 11.868], [3.931, 3.467, 7.023], [6.352, 2.299, 7.122], [4.395, 0.877, 6.211], [0.125, 0.099, 5.055], [2.744, 9.601, 5.262], [8.527, 7.839, 19.356], [1.558, 1.587, 10.818], [9.46, 7.758, 5.842], [0.658, 8.006, 14.62], [7.792, 2.586, 6.469], [8.871, 6.288, 5.622], [6.917, 5.793, 10.597], [7.815, 1.77, 11.949], [10.051, 6.574, 12.772], [8.246, 1.367, 5.479], [6.293, 9.78, 16.399], [8.867, 2.793, 7.68], [0.125, 0.892, 11.092], [2.251, 5.004, 8.553], [7.91, 5.144, 8.003], [2.633, 5.732, 12.018], [3.472, 9.816, 8.034], [10.462, 9.275, 9.522], [1.897, 2.318, 19.167], [3.228, 7.883, 19.299], [1.484, 9.505, 24.942], [5.637, 9.62, 20.864], [0.564, 2.38, 20.881], [0.85, 2.478, 17.202], [6.4, 4.668, 19.899], [6.726, 6.007, 24.945], [3.144, 9.477, 21.316], [3.092, 7.792, 15.398], [1.798, 7.755, 23.126], [9.541, 9.51, 24.893], [9.538, 6.014, 24.9], [8.15, 0.592, 19.45], [1.807, 9.421, 17.294], [5.578, 0.757, 24.514], [4.328, 4.264, 22.932], [8.17, 6.011, 23.423], [5.695, 0.799, 16.38], [4.439, 7.891, 20.843], [4.328, 0.758, 22.927], [7.054, 4.259, 23.13], [7.187, 2.41, 19.553], [7.053, 0.759, 23.129], [0.536, 6.029, 21.087], [4.284, 6.017, 24.89], [6.164, 7.274, 20.027], [0.101, 3.19, 12.284], [5.582, 4.259, 24.517], [4.518, 0.822, 20.809], [7.052, 7.759, 23.132], [4.49, 4.022, 20.737], [1.801, 0.757, 23.125], [9.58, 0.759, 22.939], [9.54, 2.509, 24.894], [6.727, 9.509, 24.945], [1.799, 4.261, 23.12], [2.916, 9.507, 23.409], [4.285, 9.51, 24.882], [9.779, 0.747, 20.755], [1.826, 9.53, 19.575], [0.336, 0.757, 24.52], [9.58, 4.261, 22.94], [5.578, 7.758, 24.518], [8.521, 2.616, 21.223], [0.336, 4.258, 24.521], [8.333, 6.18, 21.307], [0.334, 7.756, 24.524], [0.456, 9.558, 21.101], [1.482, 6.004, 24.944], [8.446, 9.455, 21.336], [1.483, 2.511, 24.937], [5.971, 3.467, 12.357], [1.53, 1.913, 14.676], [9.154, 5.252, 13.892], [2.919, 6.009, 23.412], [8.168, 9.509, 23.421], [4.286, 2.51, 24.881], [10.137, 4.175, 20.837], [6.727, 2.508, 24.941], [0.268, 4.213, 14.588], [5.438, 8.984, 15.287], [8.17, 2.508, 23.42], [9.859, 7.795, 20.895], [2.917, 2.51, 23.407], [3.17, 2.56, 21.235], [5.772, 2.479, 21.103], [9.581, 7.756, 22.939], [0.697, 7.802, 19.314], [1.9, 6.218, 19.418], [7.158, 9.324, 19.582], [4.328, 7.757, 22.93], [9.071, 5.108, 19.293], [8.722, 0.203, 13.775], [1.366, 3.216, 13.398], [5.446, 6.407, 10.152], [1.808, 0.678, 16.113], [7.554, 6.047, 19.484], [9.988, 7.45, 16.898], [2.674, 4.535, 13.164], [10.49, 0.026, 15.803], [5.741, 4.041, 14.156], [1.904, 6.277, 17.385], [9.108, 2.816, 18.683], [9.346, 4.916, 16.604], [5.6, 1.176, 18.991], [7.495, 6.337, 17.647], [6.581, 3.169, 17.735], [6.219, 9.133, 17.857], [1.384, 7.769, 16.391], [5.268, 5.65, 14.097], [8.741, 1.87, 15.868], [1.275, 4.268, 19.412], [3.074, 0.656, 19.488], [9.624, 3.1, 16.967], [7.372, 4.049, 14.734], [8.266, 6.626, 15.053], [3.076, 1.581, 17.21], [3.498, 5.901, 20.982], [4.801, 3.224, 15.542], [3.933, 3.384, 18.865], [4.994, 2.271, 17.325]]}, "structure_after_r2SCAN": {"cell_angstrom": [10.5, 10.5, 30.0], "elements": "O O O O Si Si O Si Si Si Si O O Si O O O O Si O O O Si O O O Si Si O Si Si Si Si O O O O Si O O O Si O Si O O O O Si O O O O O O Si Si O Si O O O O O Si O O O O Si O O Hf O O O O O O O O O O O O O O Hf O Hf O Hf O O Hf O O O O O Hf Hf O Hf O O O O O Hf O Hf Hf Hf O Hf O Hf O Hf O O O O O O Hf Hf Hf O Hf O O O Hf Hf Hf O O O O Hf Hf O O O Mo Mo Ta Mo O O O Mo O O O O O O O Ta O O O O Ta O O O O O O Ta", "tags": "111001101011111101001001001001000101011101111011100000110100111010100101112111121122211222112212121121212222222112221212121211122212112121121112111111111111111111111111111111", "positions_angstrom": [[1.514, 2.826, 9.753], [2.246, 7.218, 12.521], [0.72, 0.978, 18.977], [1.158, 9.436, 7.132], [10.282, 9.322, 7.938], [0.78, 7.744, 12.997], [2.356, 2.121, 12.147], [3.871, 9.848, 6.446], [9.105, 0.497, 15.262], [7.702, 5.45, 6.398], [3.826, 0.218, 9.336], [3.198, 10.569, 15.011], [1.54, 5.241, 10.955], [8.839, 6.85, 16.424], [5.617, 7.928, 11.208], [8.416, 4.484, 12.413], [6.388, 6.367, 6.199], [7.994, 10.138, 16.049], [8.786, 3.986, 8.791], [4.925, 8.612, 6.276], [10.202, 4.602, 9.193], [4.45, 1.598, 8.768], [5.206, 7.167, 6.959], [8.619, 9.922, 11.222], [5.641, 7.363, 8.524], [8.546, 9.056, 5.358], [4.058, 9.198, 14.656], [4.771, 2.083, 7.255], [7.656, 3.997, 5.663], [1.231, 4.402, 9.623], [1.164, 9.407, 5.52], [3.706, 4.853, 7.855], [9.131, 0.048, 5.761], [4.848, 4.965, 9.01], [3.899, 6.18, 6.919], [7.901, 3.457, 10.056], [9.299, 10.493, 7.391], [7.544, 3.389, 11.647], [6.454, 10.15, 12.556], [4.122, 5.794, 11.323], [9.624, 7.906, 7.478], [10.21, 9.891, 10.974], [4.153, 9.168, 13.032], [7.914, 0.301, 12.38], [4.788, 10.167, 10.504], [0.422, 7.996, 5.112], [2.427, 0.43, 10.074], [0.461, 9.036, 12.101], [5.234, 9.372, 11.842], [3.931, 3.467, 7.023], [6.352, 2.299, 7.122], [4.395, 0.877, 6.211], [0.125, 0.099, 5.055], [2.744, 9.601, 5.262], [8.705, 8.215, 19.263], [1.617, 1.601, 10.789], [9.46, 7.758, 5.842], [0.815, 8.106, 14.565], [7.792, 2.586, 6.469], [8.871, 6.288, 5.622], [6.955, 5.78, 10.567], [7.792, 1.85, 12.025], [10.23, 6.551, 12.806], [8.246, 1.367, 5.479], [6.396, 10.121, 16.359], [8.867, 2.793, 7.68], [0.185, 0.931, 11.087], [2.251, 5.004, 8.553], [7.91, 5.144, 8.003], [2.662, 5.782, 11.971], [3.472, 9.816, 8.034], [10.505, 9.3, 9.513], [2.014, 2.712, 19.001], [3.406, 8.267, 19.221], [1.702, 9.914, 24.853], [5.817, 10.027, 20.773], [0.729, 2.76, 20.739], [0.99, 2.828, 17.083], [6.56, 5.082, 19.807], [6.944, 6.416, 24.855], [3.34, 9.869, 21.229], [3.217, 8.057, 15.414], [2.016, 8.164, 23.036], [9.76, 9.919, 24.803], [9.756, 6.423, 24.81], [8.302, 0.989, 19.372], [1.963, 9.72, 17.252], [5.797, 1.166, 24.424], [4.547, 4.673, 22.843], [8.389, 6.419, 23.334], [5.828, 1.147, 16.292], [4.635, 8.285, 20.751], [4.546, 1.166, 22.838], [7.272, 4.668, 23.04], [7.364, 2.824, 19.371], [7.271, 1.167, 23.039], [0.735, 6.436, 21.017], [4.502, 6.426, 24.801], [6.373, 7.662, 19.988], [0.095, 3.277, 12.186], [5.8, 4.668, 24.427], [4.693, 1.234, 20.719], [7.27, 8.168, 23.042], [4.661, 4.406, 20.642], [2.02, 1.166, 23.036], [9.799, 1.168, 22.849], [9.758, 2.917, 24.804], [6.945, 9.918, 24.856], [2.017, 4.67, 23.03], [3.134, 9.915, 23.32], [4.503, 9.919, 24.793], [9.953, 1.137, 20.638], [2.006, 9.917, 19.502], [0.554, 1.166, 24.43], [9.798, 4.67, 22.85], [5.796, 8.167, 24.428], [8.719, 3.053, 21.053], [0.555, 4.666, 24.431], [8.555, 6.551, 21.218], [0.552, 8.165, 24.434], [0.644, 9.957, 21.018], [1.701, 6.412, 24.854], [8.639, 9.845, 21.243], [1.701, 2.92, 24.847], [6.02, 3.64, 12.368], [1.586, 2.054, 14.595], [9.13, 5.421, 13.95], [3.137, 6.417, 23.322], [8.387, 9.918, 23.332], [4.504, 2.918, 24.792], [10.326, 4.585, 20.76], [6.945, 2.917, 24.851], [0.106, 4.1, 14.592], [5.551, 9.283, 15.271], [8.389, 2.917, 23.33], [10.039, 8.188, 20.797], [3.136, 2.919, 23.318], [3.378, 2.963, 21.2], [5.961, 2.883, 20.972], [9.799, 8.164, 22.85], [0.868, 8.183, 19.225], [2.079, 6.6, 19.374], [7.333, 9.703, 19.508], [4.546, 8.166, 22.84], [9.243, 5.427, 19.192], [8.858, 0.223, 13.696], [1.356, 3.304, 13.292], [5.477, 6.397, 10.137], [1.929, 0.905, 16.076], [7.748, 6.419, 19.393], [10.076, 7.785, 16.829], [2.617, 4.68, 13.213], [10.614, 0.189, 15.754], [5.705, 4.322, 14.109], [2.007, 6.572, 17.34], [9.121, 3.178, 18.264], [9.417, 5.292, 16.343], [5.742, 1.567, 18.887], [7.635, 6.716, 17.565], [6.584, 3.613, 17.628], [6.306, 9.512, 17.836], [1.485, 8.053, 16.362], [5.198, 5.917, 13.967], [8.894, 2.094, 15.613], [1.445, 4.66, 19.35], [3.191, 1.083, 19.462], [9.805, 3.419, 16.589], [7.308, 4.402, 14.765], [8.312, 7.011, 14.925], [3.174, 1.856, 17.156], [3.685, 6.3, 20.914], [4.756, 3.505, 15.462], [4.027, 3.734, 18.784], [5.082, 2.604, 17.255]]}, "run_times": ["melt and quench of 2 cells with the learned potential PET-MAD, 64 runs (174 atoms): 3,138 to 5,772 s each on 4 vCPUs (AMD EPYC, Intel Xeon).", "r²SCAN relaxation, 128 runs (174 atoms): 139 to 947 s each on 16 vCPUs (AMD EPYC, Intel Xeon).", "HSE06 single point, 4 runs (174 atoms): 534 to 1,585 s each on 16 vCPUs (AMD EPYC, Intel Xeon)."]}